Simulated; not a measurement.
{"property": "XPS core-level shifts at a defect", "host": "4H-SiC", "formula": "SiC", "space_group": "P6_3mc", "defect": "Be on a site of Si next to S on a site of C", "symbol": "Be_Si–S_C(0)", "charge": 0, "series": ["Core-level shifts of S in 4H-SiC", "Core-level shifts of Be in 4H-SiC", "Core-level shifts of the host's atoms around a guest on a site of Si next to S on a site of C in 4H-SiC"], "method": "Every value is calculated by DFT, and not measured, in the plane-wave PAW program VASP 6.6.1. The cell has 160 sites, on a lattice from r²SCAN in our DFT code, with one mean-value k-point, a cutoff of 410 eV and the PAW files Be_GW, C, S_GW and Si_GW. The start is the lowest state of this charge in an earlier search of many sites, shapes and spins, in r²SCAN and HSE06. Its relaxation is in the meta-GGA r²SCAN, as a closed shell. That state's bonds, charges and core levels are used to choose at most three atoms, within 5.5 Å of the defect. On that structure, r²SCAN, the screened hybrid HSE06 and the GGA PBEsol give each one's binding energy as the difference of two total energies (ΔSCF), without and with a whole core hole. Its electron leaves the cell, the valence electrons relax, and the atoms and the other core electrons are held. The hole has no spin, and there is no spin–orbit coupling. Such an energy holds a constant of the PAW file, so only its shift is given, from a reference in the same supercell. Our own code aligns each cell with the perfect one by its far atoms' core levels, and takes out the potential of a charged defect's images, as Kumagai and Oba's point charges (Phys. Rev. B 89, 195205) in the crystal's calculated static permittivity. Bader charges are from critic2, with the smooth valence density summed in the whole density's basins, so they can differ from all-electron ones. The warm-ups start from neutral atoms' density, which in a charged cell draws a harmless warning from VASP's mixer (BRMIX).", "definitions": "A positive shift is to a higher binding energy. It's that between two peaks of one sample, with one Fermi level, in the limit of few defects. A defect that moves the Fermi level also moves all the peaks together, which isn't counted. A charged defect's own potential is counted, with no screening by free carriers or by a nearby defect of the other sign. The initial-state part is from the Kohn–Sham core level in the ground state, and the screening part is the rest, which is negative where the electrons screen the hole better than at the reference. The final state is the one that an SCF with a closed shell reached, and there are no satellites, widths or intensities. Few atoms lie beside a dilute defect, so a shift doesn't show that its peak could be seen. A small v is a vacancy.", "lab_check": "This method missed its lab check, whose mark was a mean miss of 25%. On 36 shifts of a host's atom with one or two known bonds changed, r²SCAN's mean miss was 0.63 eV, or 56% of the measured shifts' mean size (59% in HSE06 and 52% in PBEsol). Of the 34 that were measured at 0.3 eV or more, it gave 33 the right sign and 1 almost no shift, but it gave the smaller shift of Si–H in silicon the wrong sign. All are lines of O, C, Si, Ge or As, so no metal's line was checked, and none was measured at a lone defect in a bulk crystal. They are of the same bond at a surface, at an interface or in a film, where its strain, screening and charge differ. Our shift was too large in 13 of the 14 where our defect was charged (mostly O–H), and too small in 15 of the 22 where it was neutral. On 6 shifts between two forms of a guest, mostly in heavily doped or implanted samples, r²SCAN's mean miss was 2.55 eV (89%), with every sign right. Most of that miss is from two shifts in SiO₂ between forms of opposite charge, which it made about 2.5 times too large.", "known_error": "In our tests in r²SCAN, a cell about twice as large moved 35 shifts at 16 charged defects by a mean 0.02 eV (1.5% of their mean size) and at most 0.08, and 12 shifts at 6 neutral ones by a mean 0.04 eV (6%) and at most 0.15, at a deep defect in silicon. A cutoff of 600 eV with harder PAW files for the light elements moved 20 shifts by a mean 0.01 eV (0.7%). Like atoms' core levels in the perfect cells differ by up to 0.04 eV, and mostly by under 0.01, so a shift of under 0.1 eV means little. Searching 61 defects again, with three times the random moves, found a lower state at 7 of their 183 stable charges (4%).", "notes": ["In our tests on a few gas molecules, the frozen core of this PAW file for S made S 2p shifts about 6% larger than all-electron ΔSCF's in PySCF.", "For Be 1s, r²SCAN's initial-state shifts are rough, and so are its screening parts. The whole shifts aren't affected.", "In our tests on a few gas molecules, the frozen core of this PAW file for Si made Si 2p shifts about 10% larger than all-electron ΔSCF's in PySCF with bonds to F or Cl, and about 20% with bonds to O."], "lines": [{"line": "S 2p", "atom": "S1", "which": "the defect's own S", "neighbours_in_r²SCAN": "1 Be at 2.12 Å and 3 Si at 2.16 to 2.17 Å", "Bader_charge_in_r²SCAN_e": -1.59, "against": "the line of S_C(+2) in the same crystal", "shift_eV": {"r²SCAN": -1.34, "HSE06": -1.34, "PBEsol": -1.26}, "agreement_between_methods": "The three methods agree on the sign. They span 0.08 eV, or 6% of their mean size.", "parts_in_r²SCAN_eV": {"initial_state": -1.39, "screening": 0.05}, "alignment_and_images_included_in_r²SCAN_eV": -0.75, "reference_sites_in_r²SCAN": [{"neighbours": "4 Si at 2.18 to 2.19 Å", "Bader_charge_e": -1.59}]}, {"line": "Be 1s", "atom": "Be2", "which": "the defect's own Be", "neighbours_in_r²SCAN": "3 C at 1.83 to 1.84 Å and 1 S at 2.12 Å", "Bader_charge_in_r²SCAN_e": 1.63, "against": "the line of Be_Si(-2) in the same crystal", "shift_eV": {"r²SCAN": 1.17, "HSE06": 1.18, "PBEsol": 1.14}, "agreement_between_methods": "The three methods agree on the sign. They span 0.04 eV, or 3% of their mean size.", "alignment_and_images_included_in_r²SCAN_eV": 0.74, "reference_sites_in_r²SCAN": [{"neighbours": "4 C at 1.90 to 1.91 Å", "Bader_charge_e": 1.64}]}, {"line": "Si 2p", "atom": "Si8", "which": "the Si whose bonds the defect changes most, or one of several such, which is on or near a site of its own, 2.2 Å from the nearest part of the defect", "neighbours_in_r²SCAN": "3 C at 1.84 Å and 1 S at 2.17 Å", "Bader_charge_in_r²SCAN_e": 2.73, "against": "the line of Si on the same kind of site in the perfect crystal", "shift_eV": {"r²SCAN": 0.59, "HSE06": 0.62, "PBEsol": 0.54}, "shift_from_the_mean_line_of_all_its_sites_eV": {"r²SCAN": 0.57, "HSE06": 0.6, "PBEsol": 0.51}, "agreement_between_methods": "The three methods agree on the sign. They span 0.08 eV, or 14% of their mean size.", "parts_in_r²SCAN_eV": {"initial_state": 0.6, "screening": -0.01}, "alignment_and_images_included_in_r²SCAN_eV": 0.0, "reference_sites_in_r²SCAN": [{"is_this_atom's": true, "share": 0.5, "neighbours": "4 C at 1.88 to 1.89 Å", "Bader_charge_e": 2.74, "shift_from_the_mean_eV": -0.02}, {"share": 0.5, "neighbours": "4 C at 1.89 to 1.90 Å", "Bader_charge_e": 2.73, "shift_from_the_mean_eV": 0.02}]}], "structure_in_r²SCAN": {"shape": "One S lies on a 4-fold site of C, with 1 Be at 2.12 Å and 3 Si at 2.16 to 2.17 Å. One Be lies 0.33 Å from a 4-fold site of Si, with 3 C at 1.83 to 1.84 Å and 1 S at 2.12 Å. Those two atoms are 2.12 Å apart. The site of C that holds S is of kind 2 of 2, which has 4 Si at 1.89 Å in the perfect crystal. The site of Si that holds Be is of kind 2 of 2, which has 4 C at 1.89 to 1.90 Å in the perfect crystal.", "largest_force_eV_per_Å": 0.02, "triplet_above_the_closed_shell_at_this_structure_and_k_point_eV": 2.92, "nearest_and_most_shifted_atoms": {"columns": "atom, x, y and z (Å from the defect's middle), Bader charge (e), and initial-state shift (eV; Be 1s, C 1s, S 2p and Si 2p) from its own site in the perfect crystal, or for one of the defect's own atoms from its reference", "rows": ["S1 0.000 0.993 -0.367 -1.59 -1.39", "C3 1.556 -1.592 -0.376 -2.75 -0.88", "C4 -1.558 -1.596 -0.375 -2.75 -0.87", "C5 0.000 -0.697 2.179 -2.75 -0.86", "Si6 -1.727 2.084 0.331 +2.72 +0.56", "Si7 1.729 2.086 0.330 +2.71 +0.57", "Si8 0.000 1.093 -2.533 +2.73 +0.60", "Si9 1.542 -3.325 0.245 +2.73 -0.32", "Si10 -1.544 -3.332 0.244 +2.73 -0.33", "Si11 -1.516 -1.561 2.767 +2.74 -0.31", "Si12 1.516 -1.560 2.767 +2.74 -0.31", "Si13 -3.049 -0.711 0.258 +2.73 -0.20", "Si14 3.050 -0.710 0.257 +2.73 -0.19", "Si15 1.533 -1.586 -2.225 +2.74 -0.19", "Si16 -1.534 -1.586 -2.225 +2.74 -0.19"]}, "references": {"Be_Si(-2)": "One Be lies on a 4-fold site of Si, with 4 C at 1.90 to 1.91 Å. The site of Si that holds Be is of kind 2 of 2, which has 4 C at 1.89 to 1.90 Å in the perfect crystal.", "S_C(+2)": "One S lies on a 4-fold site of C, with 4 Si at 2.18 to 2.19 Å. The site of C that holds S is of kind 1 of 2, which has 4 Si at 1.88 to 1.90 Å in the perfect crystal."}, "primitive_cell_Å": ["3.0779 0.0000 0.0000", "-1.5390 2.6655 0.0000", "0.0000 0.0000 10.0772"], "supercell_matrix": [[0, 4, 0], [2, -1, -1], [-5, -2, 0]], "nearest_image_Å": 12.3}, "run_times": ["r²SCAN relaxation in VASP, with core levels and a triplet's single point, 3 runs (160 atoms): 292 to 433 s each on 16 vCPUs (AMD EPYC, Intel Xeon).", "r²SCAN relaxation of the perfect cell in VASP, with core levels and Bader charges (160 atoms): 369 s on 16 vCPUs (AMD EPYC).", "r²SCAN single point in VASP, and its Bader charges in critic2, 4 runs (160 atoms): 214 to 278 s each on 16 vCPUs (AMD EPYC, Intel Xeon).", "r²SCAN single points without a core hole and with each, in VASP, from a semilocal warm-up, 5 runs (160 atoms): 341 to 752 s each on 16 vCPUs (AMD EPYC).", "HSE06 single point without a core hole, in VASP, from a semilocal warm-up, 4 runs (160 atoms): 436 to 710 s each on 16 vCPUs (AMD EPYC, Intel Xeon).", "HSE06 single point with a core hole, in VASP, from a semilocal warm-up, 9 runs (160 atoms): 348 to 755 s each on 16 vCPUs (AMD EPYC, Intel Xeon).", "PBEsol single points without a core hole and with each, in VASP, from a semilocal warm-up, 5 runs (160 atoms): 191 to 345 s each on 16 vCPUs (AMD EPYC).", "PBEsol single point without a core hole, in VASP, from a semilocal warm-up (160 atoms): 72 s on 16 vCPUs (AMD EPYC)."]}